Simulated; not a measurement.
{"formula": "MgZrAuIn", "space_group": "Pmmm", "property": "electric field gradients and quadrupole couplings", "method": {"name": "r²SCAN", "program": "dft", "known_error": "These runs use's own PAW data, which differ from the ground state's."}, "notes": ["The gradients are for atoms at rest. Vzz is the tensor's principal value of largest size. A coupling is the size of eQVzz/h, for the isotope's tabulated quadrupole moment Q (Stone, IAEA, INDC(NDS)-0833, 2021).", "Spin–orbit coupling is left out, which can move the gradients at and beside Au and In. In our tests it moved some heavy elements' by next to nothing, and Bi's in Bi₂Se₃ by over half."], "caution": "Some of these results are doubtful; see the notes after them.", "values": {"sites": {"Mg": {"Vzz_1e21_V_per_m2": 1.5, "asymmetry": 0.15, "isotope": "25Mg", "quadrupole_coupling_size_MHz": 7.2, "highest_NQR_line_MHz": 2.15}, "Zr": {"Vzz_1e21_V_per_m2": -2.85, "asymmetry": 0.11, "isotope": "91Zr", "quadrupole_coupling_size_MHz": 12.1, "highest_NQR_line_MHz": 3.63}, "Au": {"Vzz_1e21_V_per_m2": 13.4, "asymmetry": 0.65, "Vzz_axis": "along b", "isotope": "197Au", "quadrupole_coupling_size_MHz": 177, "highest_NQR_line_MHz": 94.8}, "In": {"Vzz_1e21_V_per_m2": 16.0, "asymmetry": 0.62, "isotope": "115In", "quadrupole_coupling_size_MHz": 298, "highest_NQR_line_MHz": 48.1}}}, "structure": {"cell": {"a": 4.062, "b": 4.39, "c": 4.508}, "sites": [["Mg", "1a", 0, 0, 0], ["Zr", "1g", 0, 0.5, 0.5], ["Au", "1f", 0.5, 0.5, 0], ["In", "1d", 0.5, 0, 0.5]], "relaxed_in": "r²SCAN", "starting_structure": "a calculated one from the Alexandria database"}, "ground_state": {"method": "r²SCAN", "program": "dft", "energy_above_hull_meV_per_atom": 98, "magnetic_order": "none"}, "notes_on_the_results": {"notes": ["By Löwdin's projections in the DFT code, Au's d orbitals hold 9.64 electrons, and dxy + dx²−y² − (dxz + dyz)/2 − dz² is −0.07, with z along the axis of Vzz. These counts move charge from anions to cations, so they compare only between sites with like neighbours, and to about 0.03 electron. A positive imbalance makes Vzz more positive, but uneven p orbitals, which aren't counted, often outweigh it.", "The gradient at Au is less sure than the known error says. Those of linear gold(I) were 11 to 38% too small, and those of square-planar gold(III) up to 1.9 mm/s off, most of all where the measured one is near zero.", "At Mg, Zr and In, a coarser mesh of k-points may change the gradient by up to a quarter, or by 0.04 × 10²¹ V/m² where it is small."]}, "run_times": {"this_property": ["r²SCAN single point with electric field gradients (4 atoms, 12,240 k-points): 3.6 min on 4 vCPUs (Intel Xeon).", "r²SCAN single point with electric field gradients on a coarser k-mesh as a check (4 atoms, 4,732 k-points): 48 s on 4 vCPUs (Intel Xeon).", "r²SCAN single point (4 atoms, 2,640 k-points): 31 s on 4 vCPUs (AMD EPYC).", "Together these used 20 vCPU-minutes."]}}